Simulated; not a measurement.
{"formula": "Rb2K3AgP2", "space_group": "P6_3/mmc", "property": "spin–orbit splittings at the band edges", "method": {"name": "r²SCAN with spin–orbit coupling", "program": "dft", "known_error": "In our tests on 11 semiconductors with no atom heavier than tellurium, r²SCAN's split-off energies were typically 5% under the measured ones (in Carrier and Wei, arXiv:cond-mat/0403409), while its gaps are usually too narrow, and its spin splittings have had only one test against measurement (Sakano et al., arXiv:1205.3005)."}, "notes": ["The bands, and so the gap, were made self-consistent with spin–orbit coupling, with no atom moved.", "The crystal has an inversion, which with time reversal keeps every level twofold, so no band's spins are split."], "caution": "The crystal's structure or ground state is in some doubt; see the notes after the results.", "values": {"r²SCAN_gap_without_the_coupling_eV": 0.72, "r²SCAN_gap_with_the_coupling_eV": 0.72, "valence_top_at": "M", "conduction_bottom_at": "Γ", "valence_spin_splitting_meV": 0, "valence_spin_splitting_coefficient_α_eV_Å": 0, "conduction_spin_splitting_meV": 0, "conduction_spin_splitting_coefficient_α_eV_Å": 0}, "structure": {"cell": {"a": 5.787, "c": 18.66}, "sites": [["Rb", "4e", 0, 0, 0.1419], ["K", "2c", "1/3", "2/3", 0.25], ["K", "4f", "1/3", "2/3", 0.0495], ["Ag", "2d", "1/3", "2/3", 0.75], ["P", "4f", "1/3", "2/3", 0.6209]], "relaxed_in": "r²SCAN+rVV10", "starting_structure": "a calculated one, made by putting other elements into a structure from the Materials Project or the Crystallography Open Database and relaxing it with the learned potential PET-OMat"}, "ground_state": {"method": "r²SCAN+rVV10", "program": "dft", "energy_above_hull_meV_per_atom": 25, "magnetic_order": "none"}, "notes_on_the_results": {"notes": ["Without the coupling, neither edge is a threefold level that lies clear of the other bands, so no split-off energy is given.", "The remaining notes are on the crystal's structure and ground state.", "At its size, the gap in r²SCAN+rVV10 is typically 20 to 40% too narrow, by our tests, and can be under half the real one."]}, "run_times": {"this_property": ["r²SCAN single point, 2 runs (16 atoms): 19 s (32 k-points) and 30 s (98 k-points) on 4 vCPUs (Intel Xeon).", "r²SCAN single point with band energies (16 atoms, 54 k-points, bands at 45 k-points): 15 s on 16 vCPUs (Intel Xeon).", "r²SCAN single point with band energies (16 atoms, 54 k-points, bands at 18 k-points): 41 s on 4 vCPUs (Intel Xeon).", "r²SCAN+SOC single point with band energies (16 atoms, 50 k-points, with a search for the band edges over many further k-points): 13 s on 16 vCPUs (AMD EPYC).", "Together these used 13 vCPU-minutes."]}}